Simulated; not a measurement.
{"material": "amorphous Zn₀.₆Hf₀.₄O₁.₄ on GaN", "family": "amorphous insulators on GaN and silicon carbide", "design": {"channel": "GaN", "host": "Zn", "guest": "Hf", "share": 0.4, "nitrogen": 0}, "what": "one cell of amorphous Zn₀.₆Hf₀.₄O₁.₄", "formula": "Hf20Zn30O70", "method": "Quenched from the melt with the learned potential PET-MAD, which also gave the vibrations, and relaxed with its cell in r²SCAN (our DFT code). The gap with vibrations is from one snapshot, so its difference from the gap at rest is noisy. A gap is at Γ. It passes over one filled level for every 20 anions, and up to as many empty ones that are spread over fewer than ten atoms. The optical permittivity is from r²SCAN in VASP.", "check_against_measurements": {"summary": "Barriers for holes were compared with 18 photoemission values from three groups, mostly of simple oxides on GaN. A change of insulator within one group's values was 0.63 eV off, against 1.03 eV for predicting no change, but among the metal oxides alone it was hardly better than predicting no change. Barriers for electrons failed the same check (1.6 eV off, no better than no change), and oxynitrides, the interface's own dipole and the other properties are unchecked.", "properties": {"barrier for holes": {"bar": "missed, with an error in a change of 0.63 eV, where 0.5 was allowed and predicting no change gives 1.03", "least_change_taken_as_resolved": "0.65 eV"}}, "failed": {"barrier for electrons": "an error in a change of 1.63 eV, against a bar of 0.50 and 1.60 for predicting no change"}}, "known_limit": "Against 12 measured cases on GaN and SiC, ten of this method's conduction edges were within about 0.8 eV, as often high as low. MgO's was about 3 eV too low, and that of an oxide of Al and Ti 1.5 eV too high. So a change in the barrier for electrons between insulators was no better than predicting none.", "caveats": ["By our own rule, a cell is partly crystallised if its cations' strongest Bragg peak is over half a perfect crystal's. Glassy ones have 0.15 to 0.4 of it, and some lie between.", "The hybrid's gaps of these glasses can miss those of real films by about 2 eV either way. Silica's is 9.9 eV against a measured 8.9 (Afanas'ev and Stesmans, 2000), and MgO's barriers on GaN are 2.3 eV for holes and 0.1 for electrons, against a measured 1.2 and 2.8 (Supardan and colleagues, 2019)."], "quench_ps": 14.4, "partly_crystallised": false, "density_g_cm3": 7.467, "optical_permittivity_zz": 4.082, "gap_ev": {"r2scan": 3.068, "hse06": 4.273, "dielectric_dependent_pbe0": 4.96, "dielectric_dependent_pbe0_with_vibrations": 4.906}, "cations": {"Hf": {"anions_around": 6.3, "median_bond_angstrom": 2.116}, "Zn": {"anions_around": 4.3, "median_bond_angstrom": 1.997}}, "largest_force_left_ev_angstrom": 0.048, "structure_from_learned_potential": {"lattice_angstrom": [[11.444, 0.0, 0.0], [0.0, 11.444, 0.0], [0.0, 0.0, 11.444]], "sites_fractional": [["O", 0.005, 0.2905, 0.1695], ["O", 0.3032, 0.0251, 0.0492], ["O", 0.0165, 0.4716, 0.0208], ["O", 0.7733, 0.9732, 0.8245], ["O", 0.5004, 0.8657, 0.8291], ["O", 0.5315, 0.6347, 0.3429], ["O", 0.9786, 0.8073, 0.4108], ["Zn", 0.6438, 0.8976, 0.915], ["Zn", 0.0683, 0.7008, 0.0688], ["Zn", 0.4995, 0.4724, 0.9744], ["O", 0.6048, 0.1756, 0.4914], ["O", 0.7381, 0.2118, 0.7261], ["O", 0.1202, 0.0282, 0.5044], ["O", 0.8518, 0.5343, 0.7623], ["Zn", 0.7534, 0.3603, 0.978], ["O", 0.2644, 0.9667, 0.7718], ["Zn", 0.8667, 0.6409, 0.6182], ["Hf", 0.3891, 0.5911, 0.4616], ["Zn", 0.6064, 0.7333, 0.6049], ["Zn", 0.2405, 0.0561, 0.627], ["O", 0.9182, 0.6749, 0.9514], ["Zn", 0.9411, 0.6499, 0.3577], ["Zn", 0.2371, 0.3305, 0.5201], ["Hf", 0.8428, 0.135, 0.8666], ["Zn", 0.8327, 0.3695, 0.7155], ["Zn", 0.7622, 0.2103, 0.5512], ["Hf", 0.5671, 0.2139, 0.7977], ["O", 0.1604, 0.2292, 0.916], ["O", 0.9147, 0.1105, 0.0339], ["Hf", 0.9391, 0.4019, 0.4525], ["Hf", 0.453, 0.6498, 0.183], ["Hf", 0.0858, 0.251, 0.7554], ["O", 0.9731, 0.2831, 0.5994], ["O", 0.2469, 0.9043, 0.3122], ["Zn", 0.7057, 0.5868, 0.8389], ["Zn", 0.6693, 0.4377, 0.2076], ["Hf", 0.7892, 0.7113, 0.089], ["O", 0.981, 0.1125, 0.7683], ["O", 0.4393, 0.1675, 0.9233], ["O", 0.7116, 0.7363, 0.9199], ["Zn", 0.5657, 0.1432, 0.0581], ["O", 0.0626, 0.4864, 0.2903], ["Hf", 0.612, 0.9172, 0.2105], ["O", 0.6436, 0.8964, 0.5854], ["O", 0.7831, 0.3886, 0.549], ["Hf", 0.0153, 0.5524, 0.8579], ["O", 0.5141, 0.0727, 0.7185], ["O", 0.0981, 0.2925, 0.4188], ["O", 0.2175, 0.2207, 0.6496], ["Zn", 0.2857, 0.1955, 0.0268], ["Hf", 0.5362, 0.0211, 0.5466], ["O", 0.6336, 0.4286, 0.8761], ["Hf", 0.138, 0.8595, 0.4437], ["Hf", 0.4348, 0.7036, 0.8584], ["O", 0.3106, 0.8243, 0.9458], ["O", 0.4824, 0.6455, 0.0111], ["O", 0.495, 0.3202, 0.6871], ["O", 0.6819, 0.1959, 0.9456], ["Zn", 0.0396, 0.2991, 0.0034], ["O", 0.3961, 0.5101, 0.842], ["O", 0.0988, 0.8612, 0.117], ["Hf", 0.1657, 0.7956, 0.806], ["Zn", 0.9892, 0.9588, 0.045], ["O", 0.5122, 0.4975, 0.5405], ["O", 0.8707, 0.2502, 0.3732], ["O", 0.3095, 0.7005, 0.7362], ["O", 0.2727, 0.6878, 0.1626], ["Zn", 0.7971, 0.9429, 0.6407], ["Hf", 0.873, 0.8194, 0.8583], ["O", 0.0319, 0.8875, 0.8769], ["O", 0.9809, 0.5654, 0.5129], ["O", 0.7241, 0.6457, 0.5121], ["O", 0.8326, 0.4948, 0.3318], ["O", 0.2627, 0.4988, 0.572], ["Zn", 0.8683, 0.9356, 0.376], ["O", 0.851, 0.0523, 0.5243], ["O", 0.6316, 0.7368, 0.1615], ["Hf", 0.9981, 0.1425, 0.4647], ["O", 0.4419, 0.8347, 0.2059], ["Zn", 0.1448, 0.3273, 0.2587], ["O", 0.7662, 0.5302, 0.0866], ["O", 0.7166, 0.0792, 0.2254], ["Zn", 0.4011, 0.8754, 0.379], ["O", 0.2769, 0.3027, 0.161], ["O", 0.504, 0.2079, 0.1952], ["O", 0.167, 0.8249, 0.6124], ["Zn", 0.2656, 0.4924, 0.7454], ["O", 0.7546, 0.8456, 0.2999], ["Zn", 0.6749, 0.7176, 0.3682], ["O", 0.3675, 0.977, 0.5402], ["O", 0.7877, 0.3221, 0.1449], ["Hf", 0.9202, 0.4634, 0.1682], ["O", 0.1462, 0.6579, 0.9247], ["Zn", 0.19, 0.5965, 0.2801], ["O", 0.3671, 0.2988, 0.4179], ["O", 0.5417, 0.9733, 0.3653], ["O", 0.5688, 0.6455, 0.7436], ["O", 0.1118, 0.4295, 0.772], ["O", 0.4421, 0.7534, 0.5123], ["O", 0.0563, 0.6697, 0.7271], ["O", 0.9399, 0.6552, 0.1824], ["Zn", 0.6727, 0.4863, 0.4592], ["Hf", 0.4186, 0.3475, 0.2561], ["Zn", 0.5165, 0.4832, 0.7153], ["Hf", 0.2702, 0.8713, 0.1345], ["O", 0.2144, 0.6864, 0.429], ["Hf", 0.8701, 0.168, 0.2028], ["O", 0.5968, 0.369, 0.3461], ["O", 0.8457, 0.7905, 0.6902], ["Zn", 0.3406, 0.8282, 0.6257], ["O", 0.9022, 0.3121, 0.876], ["O", 0.3485, 0.5195, 0.3029], ["Zn", 0.132, 0.626, 0.5768], ["Zn", 0.5015, 0.3184, 0.5174], ["Hf", 0.387, 0.9884, 0.8911], ["O", 0.5058, 0.464, 0.1419], ["O", 0.5683, 0.973, 0.0445], ["Zn", 0.621, 0.1879, 0.3194], ["O", 0.9697, 0.0581, 0.3062], ["O", 0.8384, 0.8745, 0.0422]]}, "structure_after_r2scan": {"lattice_angstrom": [[11.46, -0.231, 0.153], [-0.231, 11.338, -0.179], [0.153, -0.179, 11.393]], "sites_fractional": [["O", 0.0053, 0.2946, 0.1716], ["O", 0.3044, 0.0282, 0.0374], ["O", 0.0232, 0.4799, 0.0317], ["O", 0.7835, 0.9641, 0.8227], ["O", 0.5072, 0.8506, 0.8208], ["O", 0.5178, 0.6757, 0.347], ["O", 0.978, 0.8103, 0.415], ["Zn", 0.6494, 0.88, 0.9116], ["Zn", 0.0715, 0.6901, 0.0821], ["Zn", 0.4848, 0.4651, 0.971], ["O", 0.6087, 0.1665, 0.4866], ["O", 0.7483, 0.2043, 0.7234], ["O", 0.122, 0.026, 0.5112], ["O", 0.8442, 0.5265, 0.7759], ["Zn", 0.7575, 0.3564, 0.9822], ["O", 0.279, 0.9587, 0.7609], ["Zn", 0.8696, 0.6341, 0.6332], ["Hf", 0.401, 0.6045, 0.4678], ["Zn", 0.6292, 0.7375, 0.6391], ["Zn", 0.2477, 0.0619, 0.6278], ["O", 0.92, 0.6781, 0.975], ["Zn", 0.8952, 0.6576, 0.383], ["Zn", 0.2414, 0.334, 0.5152], ["Hf", 0.8492, 0.1287, 0.8671], ["Zn", 0.8385, 0.3632, 0.7148], ["Zn", 0.767, 0.2095, 0.5417], ["Hf", 0.5801, 0.22, 0.7969], ["O", 0.1656, 0.2445, 0.911], ["O", 0.9203, 0.113, 0.0326], ["Hf", 0.9529, 0.4028, 0.4551], ["Hf", 0.4443, 0.6565, 0.1829], ["Hf", 0.0893, 0.2602, 0.7533], ["O", 0.9785, 0.284, 0.5985], ["O", 0.2304, 0.9227, 0.3008], ["Zn", 0.6954, 0.5702, 0.8545], ["Zn", 0.6642, 0.4354, 0.1996], ["Hf", 0.7907, 0.7165, 0.1067], ["O", 0.988, 0.1164, 0.7634], ["O", 0.4464, 0.1698, 0.918], ["O", 0.7179, 0.7251, 0.9273], ["Zn", 0.5671, 0.1436, 0.0542], ["O", 0.0652, 0.4824, 0.3007], ["Hf", 0.6097, 0.9136, 0.1934], ["O", 0.6563, 0.8885, 0.5529], ["O", 0.7897, 0.3905, 0.5521], ["Hf", 0.0037, 0.5512, 0.871], ["O", 0.5239, 0.0633, 0.7193], ["O", 0.1044, 0.2889, 0.416], ["O", 0.2237, 0.227, 0.6485], ["Zn", 0.2871, 0.197, 0.014], ["Hf", 0.5419, 0.0124, 0.5458], ["O", 0.626, 0.4066, 0.8872], ["Hf", 0.1389, 0.859, 0.4434], ["Hf", 0.4227, 0.6924, 0.8531], ["O", 0.3116, 0.8251, 0.9395], ["O", 0.457, 0.6375, 0.0072], ["O", 0.5162, 0.3126, 0.6753], ["O", 0.6901, 0.1881, 0.944], ["Zn", 0.0413, 0.3021, 0.0057], ["O", 0.3902, 0.4955, 0.8327], ["O", 0.0946, 0.8599, 0.1126], ["Hf", 0.1565, 0.7997, 0.8116], ["Zn", 0.9875, 0.9589, 0.047], ["O", 0.5171, 0.497, 0.5287], ["O", 0.873, 0.2435, 0.3805], ["O", 0.2887, 0.6866, 0.7406], ["O", 0.261, 0.6889, 0.1606], ["Zn", 0.8024, 0.9389, 0.6408], ["Hf", 0.8777, 0.8032, 0.8576], ["O", 0.0298, 0.9001, 0.8818], ["O", 0.9884, 0.5673, 0.5287], ["O", 0.7439, 0.6511, 0.4921], ["O", 0.8393, 0.484, 0.3433], ["O", 0.2625, 0.504, 0.5638], ["Zn", 0.8723, 0.9295, 0.3606], ["O", 0.856, 0.0465, 0.5235], ["O", 0.6171, 0.7375, 0.1457], ["Hf", 0.0028, 0.1378, 0.4643], ["O", 0.4319, 0.8455, 0.1922], ["Zn", 0.1474, 0.3291, 0.2548], ["O", 0.7676, 0.5285, 0.0933], ["O", 0.7147, 0.0774, 0.216], ["Zn", 0.3832, 0.9419, 0.3497], ["O", 0.2794, 0.302, 0.1554], ["O", 0.5005, 0.2033, 0.1938], ["O", 0.1583, 0.8094, 0.6158], ["Zn", 0.2563, 0.5047, 0.7411], ["O", 0.7542, 0.8375, 0.2829], ["Zn", 0.6531, 0.7632, 0.4064], ["O", 0.3684, 0.977, 0.5286], ["O", 0.7899, 0.3198, 0.1495], ["Hf", 0.9194, 0.4671, 0.1788], ["O", 0.1431, 0.6585, 0.9217], ["Zn", 0.1931, 0.5952, 0.2877], ["O", 0.3697, 0.2912, 0.4135], ["O", 0.5457, 0.97, 0.3564], ["O", 0.5718, 0.6293, 0.7557], ["O", 0.1003, 0.4435, 0.7634], ["O", 0.4594, 0.7407, 0.5678], ["O", 0.0062, 0.7001, 0.7592], ["O", 0.9331, 0.6563, 0.2033], ["Zn", 0.6861, 0.4853, 0.4572], ["Hf", 0.4171, 0.3477, 0.2532], ["Zn", 0.5075, 0.4774, 0.7012], ["Hf", 0.265, 0.8742, 0.1216], ["O", 0.2343, 0.7022, 0.4254], ["Hf", 0.8715, 0.1681, 0.2045], ["O", 0.5992, 0.3673, 0.3422], ["O", 0.8019, 0.7768, 0.695], ["Zn", 0.3349, 0.8296, 0.6289], ["O", 0.9083, 0.3156, 0.8816], ["O", 0.3526, 0.5224, 0.3025], ["Zn", 0.1422, 0.6308, 0.5665], ["Zn", 0.5084, 0.3149, 0.5057], ["Hf", 0.4036, 0.9849, 0.8836], ["O", 0.5068, 0.4667, 0.1404], ["O", 0.5617, 0.9706, 0.0296], ["Zn", 0.6182, 0.185, 0.3132], ["O", 0.9734, 0.0577, 0.2994], ["O", 0.8304, 0.8782, 0.045]]}, "run_times": ["r²SCAN and HSE06 on the channel's crystal in our DFT code (4 atoms): 11 s on 16 vCPUs (Intel Xeon).", "melt, quench and vibrations of the glass with PET-MAD, 6 runs (120 atoms): 1,424 to 3,411 s each on 4 vCPUs (AMD EPYC, Intel Xeon).", "r²SCAN relaxation of the glass in our DFT code, 6 runs (120 atoms): 256 to 557 s each on 16 vCPUs (AMD EPYC, Intel Xeon).", "levels of the glass in our DFT code, once with HSE06 and twice with dielectric-dependent PBE0, 6 runs (120 atoms): 662 to 1,218 s each on 16 vCPUs (AMD EPYC, Intel Xeon).", "melt and quench of the insulator on the channel with PET-MAD, 10 runs (297 atoms): 763 to 1,888 s each on 16 vCPUs (AMD EPYC, Intel Xeon).", "r²SCAN relaxation of the stack in our DFT code, 10 runs (387 atoms): 514 to 1,544 s each on 16 vCPUs (AMD EPYC, Intel Xeon)."]}